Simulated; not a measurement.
{"formula": "Y6Rh2Sn", "space_group": "Immm", "property": "orbital make-up of the electronic states", "method": {"name": "r²SCAN, with Löwdin's projections of the states", "program": "our DFT code", "known_error": "In our tests on 61 crystals, our DFT code and VASP agreed within 0.05 eV on a centre and 1 point on a share nine times in ten, but another choice of orbitals often changes a share by 10 to 60% of itself, and typically moves a centre by 0.1 eV, or by 0.3 for an early metal's d and 0.7 for a metal's p."}, "notes": ["Our DFT code projects the states on free atoms' orbitals, made orthogonal by Löwdin's method, and our own script averages over energy, so counts and shares are approximate.", "A shell's centre is the mean energy of the middle 80% of its filled states, over all its element's atoms, and its marks are the means around their 10% and 90% points. Its count includes its share of the bonds, so a formally empty shell has one too.", "Energies are from the Fermi level, and states are counted down to −12 eV, or −17 for Y 4d, Sn 5s and Sn 5p. A shell may have gaps between its marks, so its centre is a mean and needn't be a level. Weight in a distant band can pull a mark far out, and the centre too.", "Densities of states are of both spins, and are converged to about 5%, except beside narrow peaks and in dips. Those at the Fermi level are averaged over about 0.1 eV, so beside a steep edge they take in its tail.", "The rest of the states lies in shells that aren't named, such as most elements' outer s, or in no orbital, as between the atoms. Most metals' empty p shells aren't projected on, so their neighbours' counts and shares take in part of that weight.", "The d shell of Y is wide enough to take in part of the neighbours' states, so its weight in the filled states and at the Fermi level can be too high.", "These states are calculated without spin–orbit coupling, which would split Sn 5p."], "values": {"filled_shells": {"Y 4d": {"electrons_per_atom": 2.0, "centre_eV": -1.76, "lower_mark_eV": -3.6, "upper_mark_eV": -0.3}, "Rh 4d": {"electrons_per_atom": 8.4, "centre_eV": -2.73, "lower_mark_eV": -3.5, "upper_mark_eV": -1.6}, "Sn 5s": {"electrons_per_atom": 1.4, "centre_eV": -7.77, "lower_mark_eV": -8.1, "upper_mark_eV": -5.5}, "Sn 5p": {"electrons_per_atom": 3.2, "centre_eV": -2.42, "lower_mark_eV": -3.9, "upper_mark_eV": -1.1}}, "states_at_the_fermi_level_per_eV_per_atom": 0.66, "mean_states_per_eV_per_atom_in_ranges_from_the_fermi_level": {"−1.5 to 0 eV": 0.67, "−0.3 to 0 eV": 0.67, "0 to 0.3 eV": 0.69, "0 to 1.5 eV": 1.14}, "shares_at_the_fermi_level_percent": {"Y 4d": 73, "Rh 4d": 7, "Sn 5p": 2, "the rest": 17}, "states_at_the_fermi_level_per_eV_per_atom_of_its_element": {"Y 4d": 0.72, "Rh 4d": 0.21, "Sn 5s": 0.021, "Sn 5p": 0.13}}, "structure": {"cell": {"a": 9.493, "b": 9.741, "c": 10.262}, "sites": [["Y", "8l", 0, 0.296, 0.2357], ["Y", "8m", 0.1898, 0, 0.1711], ["Y", "8n", 0.2862, 0.3194, 0], ["Rh", "4g", 0, 0.1643, 0], ["Rh", "4i", 0, 0, 0.3705], ["Sn", "2b", 0, 0.5, 0.5], ["Sn", "2d", 0.5, 0, 0.5]], "relaxed_in": "r²SCAN", "starting_structure": "a calculated one from the Alexandria database"}, "ground_state": {"method": "r²SCAN", "program": "our DFT code", "energy_above_hull_meV_per_atom": 31, "magnetic_order": "none"}, "notes_on_the_results": {"notes": ["Within 1.5 eV of the Fermi level the density of states, per eV and atom and averaged over about 0.1 eV, is highest (1.95) at +1.10 eV. Within 1.5 eV of the Fermi level it is lowest (0.50) at −0.55 eV."]}, "run_times": {"this_property": ["Our DFT code, r²SCAN single point with density of states (18 atoms, 6×6×6 k-mesh, 10×10×10 k-mesh for the density of states): 81 s on 16 vCPUs (AMD EPYC)."]}}